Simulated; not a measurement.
{"formula": "Er2Ru3Ge5", "space_group": "Ibam", "property": "optical response and colour of a metal", "method": {"name": "r²SCAN", "program": "our DFT code", "known_error": "In our tests on 21 metals, its reflectance near 633 nm missed the measured one by 4 percentage points in the median, but by 19 to 28 in copper, TiN and AuAl₂, and in an earlier test by 38 in VN."}, "notes": ["The spectrum is that of independent particles, without local fields or spin–orbit coupling. The free electrons' damping isn't calculated, but taken as 0.1 eV. The transitions between bands are smeared by 0.1 eV, and their lifetimes, which would smooth peaks and dips, are left out.", "A reflectance is a flat surface's at normal incidence, and the colour is that of its mirror reflection in daylight. They and ε are means over polarisations. The film is free-standing and has that mean ε, and the sunlight is AM1.5G. The sphere is far smaller than the wavelength, and a value for a range is a mean over photon energy.", "The 4f electrons of Er are held in the core, so every transition from or to them is missing.", "The lowest plasmon is taken as the first energy at which ε₁ rises through zero with an ε₂ under 2, or under 5 if that zero is sharp. The strongest peak of energy loss can lie far higher. Over 8 eV ε₁ often grazes zero, so the plasmon can be many eV wide, and another zero could have counted. Its energy hasn't been tested against measurement.", "The remaining notes are on the crystal's structure and ground state.", "Er is calculated as trivalent, with its 4f electrons held in the core, so their moment and levels are left out. Its PAW file is pslibrary's, regenerated with an added f projector that was set by agreement with VASP."], "caution": "The crystal's structure or ground state is in some doubt; see the notes after the results.", "structure": {"cell": {"a": 9.764, "b": 12.407, "c": 5.707}, "sites": [["Er", "8j", 0.2308, 0.3596, 0], ["Ru", "4a", 0, 0, 0.25], ["Ru", "8j", 0.0915, 0.6478, 0], ["Ge", "4b", 0.5, 0, 0.25], ["Ge", "8g", 0, 0.2068, 0.25], ["Ge", "8j", 0.1758, 0.0877, 0]], "relaxed_in": "r²SCAN", "starting_structure": "a calculated one from the Materials Project"}, "values": {"unscreened_plasma_energy_of_free_electrons_eV": 1.59, "least_unscreened_plasma_energy_over_polarisations_eV": 0.84, "polarisation_of_plasmon_and_onset": "along c", "lowest_plasmon_eV": 18.65, "interband_onset_eV": null, "reflectance_percent": {"450 nm": 44, "550 nm": 45, "633 nm": 43, "650 nm": 44}, "permittivity_at_633_nm": {"ε1": 11, "ε2": 15}, "interband_ε2": {"0.5 eV": 25, "0.75 eV": 31, "1 eV": 25, "1.25 eV": 17, "1.5 eV": 19, "2 eV": 15, "3 eV": 16, "5 eV": 12}, "colour_CIELAB": {"L*": 73, "a*": -2, "b*": 0, "C*": 2}, "sunlight_absorbed_by_an_opaque_piece_percent": 53, "daylight_through_a_10_nm_film_percent": 26, "width_of_hyperbolic_range_eV": 0.0, "absorption_of_a_small_sphere_in_water_um2_per_um3": {"400 to 700 nm": 10, "700 to 1350 nm": 4.9}, "mean_interband_ε2_from_800_to_2500_nm": 24}, "ground_state": {"method": "r²SCAN", "program": "our DFT code", "energy_above_hull_meV_per_atom": 0, "magnetic_order_without_4f_moments": "none"}, "notes_on_the_results": {"notes": ["The free electrons' plasma energy is 1.59 eV (1.6 along a, 0.8 along b and 2.1 along c). The plasmon is given for light polarised along c, where the crystal conducts best. That polarisation's ε₁ first rises through zero at 0.41 eV, but with an ε₂ of 35 that is too damped to count as a plasmon. The lowest zero that is sharp, or has little loss, is the plasmon at 18.65 eV.", "Up to 8 eV, the mean ε₂ of the transitions between bands has a local peak of 31 at 0.8 eV. For light polarised along c, the ε₂ of the transitions between bands is already over 1 at 0.3 eV, the lowest energy that is looked at, so no onset is given. A clear window, in which it stays under 1 just above the plasmon, is looked for only where the plasmon lies under 5 eV.", "At 633 nm, by axis, ε is 8.9 + 13i along a, 16 + 22i along b and 8.6 + 12i along c. Depending on the polarisation, it reflects 41% along a, 50% along b and 39% along c, a contrast of 11 points.", "The absorption of a small sphere of it in water has no strong, clear peak between 0.5 and 5 eV, but rises to 40 μm² per μm³ by 5 eV. The sphere's plasmon needs ε₁ near −3.5 and a small ε₂.", "From 4.65 eV to 6.00 eV, ε₁ is negative for one polarisation and positive for another, and that is the widest of several such stretches. But to count as hyperbolic it has to be larger in size than ε₂ in both, and no such range is 0.05 eV wide. Within that stretch it comes nearest at 5.08 eV, where ε is 1.5 + 11i along a, −1.6 + 12i along b and 0.23 + 12i along c.", "The remaining notes are on the crystal's structure and ground state.", "Learned potentials relaxed some other structures of this formula and put them higher, and DFT didn't calculate them, so one may still be lower."]}, "run_times": {"this_property": ["Our DFT code, r²SCAN single point with independent-particle optics (20 atoms, 192 k-points, 96-point k-mesh for the optics, 293 bands, k·p interpolation between the k-points): 96 s on 16 vCPUs (AMD EPYC)."]}}